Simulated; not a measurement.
{"material": "amorphous Al₂O₃", "defect": "Ge in place of Al", "method": "These results are calculated by density functional theory, in the hybrid HSE06 unless a key names another functional. The film is modelled by 6 periodic cells, with no surface, which were chosen from 8 for a low energy and a wide gap. First the learned potential PET-MAD-S 1.6 quenched them from the melt at about 60 K/ps, with springs to keep hot anions from pairing. r²SCAN then aged each by keeping whichever of over 100 local disturbances lowered it, and r²SCAN+rVV10 relaxed it to zero stress. Plain r²SCAN then relaxed its atoms once more. Each site is a random Al atom of a cell. The film only relaxes about the defect, and isn't melted or annealed with it, so an impurity that was there during growth may be bonded otherwise. Our plane-wave PAW DFT code relaxed each charge at fixed volume and spin, first in r²SCAN (500 eV) from distorted starts and from the neighbouring charges' structures, and then in HSE06 (450 eV) from the best of those, at the k-point (¼, ¼, ¼), with Γ too for the band edges. Spin–orbit coupling and zero-point motion are left out. Charged cells have Kumagai and Oba's correction, and vertical levels that of Gake et al., both in our own code, with the film's dielectric constants from perturbation theory in r²SCAN, at Γ in one to three of its cells.", "known_error": "In our tests, mostly on vacancies, H and main-group guests in oxides and nitrides, a site's thermodynamic level in HSE06 moved by 0.05 eV in VASP at the same structures (root mean square), by 0.2 in a cell four times as large, and by 0.2 with 60% more starts, which moved a mean of six sites by 0.1. Most hardly moved, and a few by 1 eV or more. Those starts moved HSE06's vertical levels by 0.4 eV, and formation energies in both HSE06 and r²SCAN by 0.2, apart from two sites in Si₃N₄. Where we compared them, HSE06's gaps of such cells lay from about 1.5 eV under measured ones (SiO₂ and AlN) to about 1 over (Nb₂O₅), so whether a level near an edge is in a real film's gap isn't settled.", "check_against_measurements": "In HSE06, eleven vertical levels in amorphous oxides were 0.9 eV from measured absorption, photoemission and detrapping energies (root mean square), which misses our bar of 0.6, though an absorption also has the attraction that these leave out. The error in a change was 1.2 eV, against 2.1 for predicting none. HSE06's thermodynamic levels in two silicate glasses failed against redox potentials in melts: under 80% of pairs were in order, and changes were worse than predicting none. A melt compensates each charge and these cells don't, and the errors follow the defect's charge, by about 1 eV for each unit.", "definitions": "A level is the Fermi level at which two relaxed charges are equal in energy, whatever barrier lies between them. A vertical level keeps the atoms of its first charge, and has no attraction between electron and hole. Each method's edges are its own highest filled and lowest empty levels of the same cell with nothing added. They can be tail states, and they and the film's own traps can lie on the miscoordinated atoms that a fast quench leaves. U is the level at which a charge gains an electron less that at which it loses one. It is given only at sites where every carrier is on or beside the defect, and the spin on the Ge changes in both steps with no bond between anions made or broken, so its mean needn't be the difference of the mean levels. A carrier counts as spread if under about half of it lies in a sphere of 15 atoms' volume. So small a cell can't hold a shallow, hydrogen-like state. A state with no unpaired electron is spin-restricted. Each method has its own state of each charge, which is the lowest that it found, except that one with a spread carrier has to be 0.7 eV lower to count, and one with a carrier trapped elsewhere 0.5 eV. Charges that weren't tried can be lower, as the film itself can trap further carriers. A bond is any contact within 0.45 Å of the covalent radii's sum that no third atom bridges at over 80°. Formation energies have the Fermi level at the method's own valence edge, and exchange atoms with Ge and fcc Al. They leave out what the glass itself gained, where undoing the defect shows a gain. If the Ge held all the change, its formal valence would be the charge plus 3. An atom's spin or share is that in its Voronoi cell.", "charges_tried": ["+1", "0", "−1"], "site": "4 of 6", "place_angstrom": [1.79, 2.8, 6.66], "bonds_of_the_Al_that_was_there_in_r2scan": "O at 1.82, O at 1.86, O at 1.86, O at 1.86, O at 2.15 Å", "the_host_cells_atoms_by_number_of_bonds_in_r2scan": {"Al": {"4": 21, "5": 19, "6": 4}, "O": {"2": 3, "3": 55, "4": 8}}, "structure_before_relaxing_made_from_the_r2scan_host": {"lattice_angstrom": [[10.424, -0.027, -0.093], [-0.027, 10.313, 0.183], [-0.093, 0.183, 10.787]], "positions_angstrom": {"Al1": [9.85, 7.89, 7.23], "Al2": [8.38, 10.27, 3.46], "Al3": [8.18, 6.14, 5.24], "Al4": [0.93, 5.05, 7.98], "Al5": [5.69, 5.9, 3.45], "Al6": [2.08, 7.62, 9.2], "Al7": [0.08, 8.21, 1.06], "Al8": [9.79, 3.28, 1.02], "Al9": [8.71, 2.98, 4.95], "Al10": [10.12, 2.55, 9.22], "Al11": [8.47, 6.77, 2.45], "Al12": [10.08, 0.54, 0.66], "Al13": [3.24, 4.98, 10.33], "Al14": [7.33, 9.26, 1.21], "Al15": [2.07, 2.69, 1.3], "Al16": [3.7, 8.1, 3.71], "Al17": [0.57, 10.31, 8.27], "Al18": [4.55, 8.71, 7.82], "Al19": [1.11, 3.77, 4.0], "Al20": [7.0, 4.53, 1.14], "Al21": [7.27, 2.22, 7.83], "Al22": [0.56, 6.94, 4.16], "Al23": [3.09, 0.66, 7.78], "Al24": [1.94, 8.87, 6.0], "Al25": [5.42, 0.74, 9.89], "Al26": [2.8, 9.81, 0.2], "Al27": [8.32, 0.25, 6.35], "Al28": [4.83, 7.76, 10.85], "Al29": [5.78, 5.76, 9.36], "Al30": [1.36, 9.85, 2.83], "Al31": [8.49, 5.01, 8.98], "Al32": [4.83, 2.98, 2.82], "Al33": [5.96, 4.3, 5.68], "Al34": [7.58, 2.14, 2.01], "Al35": [8.29, 9.9, 9.42], "Al36": [4.92, 10.07, 2.38], "Al37": [0.58, 5.84, 0.12], "Al38": [6.44, 8.54, 5.09], "Al39": [7.16, 7.53, 7.83], "Al40": [3.32, 6.19, 6.44], "Al41": [2.79, 5.4, 2.52], "Al42": [4.75, 3.17, 8.2], "Al43": [2.83, 1.24, 3.98], "O44": [5.56, 4.17, 3.92], "O45": [1.97, 10.01, 4.57], "O46": [4.52, 1.31, 3.33], "O47": [7.72, 4.46, 5.35], "O48": [6.88, 5.97, 2.14], "O49": [10.33, 3.52, 5.09], "O50": [4.58, 10.24, 8.76], "O51": [5.96, 8.41, 6.79], "O52": [3.22, 9.2, 2.4], "O53": [8.24, 1.85, 3.64], "O54": [3.39, 2.39, 7.51], "O55": [9.81, 0.73, 9.14], "O56": [4.82, 5.53, 5.99], "O57": [9.09, 9.28, 0.43], "O58": [5.7, 8.5, 1.32], "O59": [8.51, 8.28, 8.72], "O60": [3.24, 8.37, 10.4], "O61": [0.69, 3.5, 2.28], "O62": [7.19, 5.14, 10.3], "O63": [3.4, 7.29, 7.88], "O64": [0.7, 7.7, 10.39], "O65": [2.95, 3.34, 10.73], "O66": [8.33, 1.98, 6.3], "O67": [3.35, 9.64, 6.79], "O68": [8.52, 3.22, 8.68], "O69": [0.81, 8.07, 2.81], "O70": [9.85, 5.92, 7.98], "O71": [3.28, 3.71, 2.51], "O72": [7.43, 0.41, 7.87], "O73": [9.67, 6.57, 1.18], "O74": [8.33, 7.39, 6.39], "O75": [7.07, 5.76, 8.03], "O76": [0.75, 3.31, 8.11], "O77": [4.43, 4.73, 8.86], "O78": [4.77, 5.8, 0.14], "O79": [2.07, 4.93, 6.65], "O80": [6.86, 10.19, 10.44], "O81": [9.73, 9.74, 6.96], "O82": [2.08, 0.24, 9.22], "O83": [9.32, 6.28, 3.92], "O84": [8.41, 3.87, 1.92], "O85": [2.13, 5.55, 0.95], "O86": [8.74, 1.76, 0.73], "O87": [8.11, 8.49, 2.66], "O88": [1.13, 9.77, 0.95], "O89": [5.97, 3.09, 6.9], "O90": [7.7, 9.79, 5.05], "O91": [1.84, 5.76, 9.33], "O92": [1.09, 8.53, 7.98], "O93": [2.3, 2.68, 4.87], "O94": [6.9, 0.36, 2.12], "O95": [0.58, 2.12, 0.19], "O96": [2.08, 1.26, 2.37], "O97": [9.89, 4.59, 10.34], "O98": [0.5, 7.74, 5.73], "O99": [5.18, 9.02, 3.98], "O100": [2.96, 7.53, 5.2], "O101": [1.43, 1.04, 6.93], "O102": [5.89, 2.27, 9.2], "O103": [5.72, 7.63, 9.23], "O104": [1.58, 5.5, 3.81], "O105": [10.02, 0.15, 2.51], "O106": [4.37, 0.39, 0.47], "O107": [6.69, 6.85, 4.54], "O108": [6.06, 3.04, 1.57], "O109": [4.11, 6.49, 2.99], "Ge110": [1.79, 2.8, 6.66]}}, "gap_in_hse06_ev": 5.44, "gap_in_r2scan_ev": 4.34, "levels": [{"charges": "+1/0", "above_valence_edge_in_hse06_ev": 3.7, "below_conduction_edge_in_hse06_ev": 1.74, "above_valence_edge_in_r2scan_ev": 2.81}, {"charges": "0/−1", "above_valence_edge_in_hse06_ev": 3.47, "below_conduction_edge_in_hse06_ev": 1.97, "above_valence_edge_in_r2scan_ev": 2.67}, {"charges": "+1/−1", "above_valence_edge_in_hse06_ev": 3.58, "below_conduction_edge_in_hse06_ev": 1.85, "above_valence_edge_in_r2scan_ev": 2.74}], "vertical_levels": [{"from_charge": "+1", "to_charge": "0", "above_valence_edge_in_hse06_ev": 5.49, "below_conduction_edge_in_hse06_ev": -0.05, "notes_on_hse06": ["Here it lies within the conduction band."]}, {"from_charge": "0", "to_charge": "+1", "above_valence_edge_in_hse06_ev": 1.71, "below_conduction_edge_in_hse06_ev": 3.72}, {"from_charge": "0", "to_charge": "−1", "above_valence_edge_in_hse06_ev": 5.19, "below_conduction_edge_in_hse06_ev": 0.25}, {"from_charge": "−1", "to_charge": "0", "above_valence_edge_in_hse06_ev": 1.66, "below_conduction_edge_in_hse06_ev": 3.77}], "u_by_charge_in_hse06_ev": {"0": -0.24}, "states_in_hse06": [{"charge": "+1", "unpaired_electrons": 0, "lowest_of_the_charges_tried_at_fermi_levels": "below 3.58 eV", "formation_energy_in_r2scan_ev": 2.8, "correction_included_in_hse06_ev": 0.33, "bonds_of_the_added_Ge": "O at 1.81, O at 1.86, O at 1.86, O at 1.89, O at 2.04, O at 2.24 Å", "unpaired_electrons_tried_in_either_method": [0], "starts": {"HSE06": 1, "r²SCAN": 7}, "largest_force_ev_per_angstrom": 0.038, "relaxed_positions_of_atoms_that_moved_over_0.15_angstrom": {"O49": [10.46, 3.4, 5.16]}}, {"charge": "0", "unpaired_electrons": 1, "carriers": "on or beside the defect", "formation_energy_in_r2scan_ev": 5.61, "bonds_of_the_added_Ge": "O at 1.82, O at 1.91, O at 1.97, O at 2.02 Å", "atoms_with_most_spin": [{"atom": "Ge110", "spin": 0.44}, {"atom": "O93", "spin": 0.14, "from_the_added_atom_angstrom": 2.0, "bonds": "Al at 1.75, Al at 1.83, Ge at 2.02 Å"}, {"atom": "O76", "spin": 0.12, "from_the_added_atom_angstrom": 2.0, "bonds": "Al at 1.75, Al at 1.77, Ge at 1.97 Å"}], "unpaired_electrons_tried_in_either_method": [1], "starts": {"HSE06": 1, "r²SCAN": 12}, "largest_force_ev_per_angstrom": 0.041, "relaxed_positions_of_atoms_that_moved_over_0.15_angstrom": {"O49": [10.22, 3.55, 4.94], "O79": [1.93, 5.25, 6.64]}}, {"charge": "−1", "unpaired_electrons": 0, "carriers": "on or beside the defect", "lowest_of_the_charges_tried_at_fermi_levels": "above 3.58 eV", "formation_energy_in_r2scan_ev": 8.28, "correction_included_in_hse06_ev": 0.12, "bonds_of_the_added_Ge": "O at 2.04, O at 2.06, O at 2.10, O at 2.23 Å", "unpaired_electrons_tried_in_either_method": [0, 2], "starts": {"HSE06": 1, "r²SCAN": 19}, "largest_force_ev_per_angstrom": 0.014, "relaxed_positions_of_atoms_that_moved_over_0.15_angstrom": {"Al9": [8.57, 3.02, 4.87], "Al10": [10.03, 2.6, 9.34], "Al17": [0.57, 10.2, 8.43], "Al22": [0.71, 7.05, 4.29], "Al23": [3.14, 0.49, 7.82], "Al24": [1.93, 9.19, 5.96], "Al33": [5.85, 4.4, 5.72], "Al40": [3.2, 6.36, 6.4], "Al43": [2.9, 1.33, 3.75], "O45": [2.03, 10.17, 4.46], "O49": [10.12, 3.65, 4.77], "O54": [3.34, 2.22, 7.53], "O56": [4.69, 5.64, 5.93], "O67": [3.5, 9.58, 6.74], "O71": [3.41, 3.76, 2.3], "O76": [0.73, 3.34, 8.35], "O79": [1.8, 5.37, 6.59], "O81": [9.63, 9.79, 7.15], "O83": [9.41, 6.38, 4.03], "O92": [0.98, 8.46, 8.18], "O93": [2.41, 2.78, 4.52], "O96": [2.16, 1.24, 2.16], "O98": [0.48, 8.05, 5.75], "O100": [2.81, 7.65, 5.09], "O101": [1.51, 0.54, 6.86], "Ge110": [1.58, 2.58, 6.58]}}]}